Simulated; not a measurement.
{"formula": "Mn2AuN", "space_group": "P6_3/mmc", "property": "Bader charges", "method": {"name": "r²SCAN, with Bader's analysis of the density", "program": "our DFT code", "known_error": "In our tests on over 100 crystals, our DFT code's and VASP's mean charges of an element differed by 0.01 e in the median, and by about 0.3 e at most, in perchlorates, where our DFT code's match a calculation with all the electrons."}, "notes": ["A Bader charge is not an oxidation state: in a salt it's usually smaller, and in an alloy it also counts how the atoms share the space.", "Our own script averages the atoms' charges, and gives any maximum of the density on a bond between two like atoms of a non-metal or metalloid to those atoms.", "Electrons between the atoms, as in an electride, count as an atom's unless the density has a maximum there.", "The values leave out spin–orbit coupling.", "The remaining notes are on the crystal's structure and ground state.", "r²SCAN can give a metal moments that are too large, or that the real one lacks, and can choose the wrong order.", "r²SCAN's large moments on Mn made several metals' volumes over 5% too large in our tests."], "caution": "The crystal's structure or ground state is in some doubt; see the notes after the results.", "values": {"mean_charges_e": {"Mn": 1.17, "Au": -0.71, "N": -1.62}, "mean_basin_volumes_Å3": {"Mn": 10.0, "Au": 20.9, "N": 10.8}}, "structure": {"cell": {"a": 2.984, "c": 13.402}, "sites": [["Mn", "4f", "1/3", "2/3", 0.5855], ["Au", "2c", "1/3", "2/3", 0.25], ["N", "2a", 0, 0, 0]], "relaxed_in": "r²SCAN", "starting_structure": "a calculated one from the Open Quantum Materials Database"}, "ground_state": {"method": "r²SCAN", "program": "our DFT code", "energy_above_hull_meV_per_atom": 18, "magnetic_order": "antiferromagnetic"}, "notes_on_the_results": {"notes": ["The remaining notes are on the crystal's structure and ground state.", "In its magnetic order, a distortion strains the crystal by up to 0.6% and shifts atoms by up to 0.07 Å, which is averaged out in the structure that is given."]}, "run_times": {"this_property": ["Our DFT code, r²SCAN single point with Bader charges (16 atoms, 600 k-points, spin-polarised): 62 s on 16 vCPUs (Intel Xeon)."]}}